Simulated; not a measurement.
{"formula": "Ba7Mg2Au2", "space_group": "Cmmm", "property": "orbital make-up of the electronic states", "method": {"name": "r²SCAN, with Löwdin's projections of the states", "program": "our DFT code", "known_error": "In our tests on 61 crystals, our DFT code and VASP agreed within 0.05 eV on a centre and 1 point on a share nine times in ten, but another choice of orbitals often changes a share by 10 to 60% of itself, and typically moves a centre by 0.1 eV, or by 0.3 for an early metal's d and 0.7 for a metal's p."}, "notes": ["Our DFT code projects the states on free atoms' orbitals, made orthogonal by Löwdin's method, and our own script averages over energy, so counts and shares are approximate.", "The values leave out spin–orbit coupling.", "The remaining notes are on the crystal's structure and ground state.", "r²SCAN can give a metal moments that are too large, or that the real one lacks, and can choose the wrong order."], "caution": "Some of these results are doubtful; see the notes after them.", "values": {"filled_shells": null, "shares_at_the_fermi_level_percent": null}, "structure": {"cell": {"a": 9.508, "b": 13.129, "c": 8.289}, "sites": [["Ba", "2a", 0, 0, 0], ["Ba", "4l", 0, 0.5, 0.2427], ["Ba", "8m", 0.25, 0.25, 0.2557], ["Mg", "4h", 0.1599, 0, 0.5], ["Au", "4i", 0, 0.2895, 0]], "relaxed_in": "r²SCAN", "starting_structure": "a calculated one from the Alexandria database"}, "ground_state": {"method": "r²SCAN", "program": "our DFT code", "energy_above_hull_meV_per_atom": 76, "magnetic_order": "ferrimagnetic"}, "notes_on_the_results": {"notes": ["A run for this analysis departs from the ground state's: a moment differs by 0.32 μB. So one of the two isn't converged, or they are in different states. For that reason its figures, which follow, don't count as the crystal's values. Filled states per atom, of the shells that this analysis covers, with their centre, and in brackets their mean energies around the 10% and the 90% mark: Ba 5p, 6.0 electrons at −14.62 eV (−14.89 to −14.35); Au 5d, 9.8 electrons at −4.83 eV (−4.95 to −4.74). Energies are from the Fermi level, and states are counted down to −12 eV, or −17 for Ba 5p. A shell may have gaps between its marks, and a little weight in a distant band can pull either one far out.", "A run for this analysis departs from the ground state's: a moment differs by 0.32 μB. So one of the two isn't converged, or they are in different states. For that reason its figures, which follow, don't count as the crystal's values. States at the Fermi level, per eV and per atom of each element: Ba 5d 1.049 and Au 5d 0.025. So the states there are 71% Ba 5d and 29% in other orbitals. The d shell of Ba is wide enough to take in part of its neighbours' states, so its share can be too high. All the states, of both spins, per eV and atom: 0.942 at the Fermi level. Below it they average 0.983 over 0.3 eV and 0.726 over 1.5 eV, and above it 1.192 and 1.258. Within 1.5 eV of the Fermi level, and averaged over about 0.1 eV, that density is highest (1.58) at +1.30 eV. It is lowest (0.086) at the lower end of that range.", "The remaining notes are on the crystal's structure and ground state.", "In its magnetic order, a distortion shifts atoms by up to 0.02 Å, which is averaged out in the structure that is given."]}, "run_times": {"this_property": ["Our DFT code, r²SCAN single point with density of states, 4 runs (22 atoms, 360-point k-mesh for the density of states, spin-polarised): from 20 min (75 k-points) to 1.9 h (196 k-points) on 32 vCPUs, summing to 4.3 h.", "Of these, the runs added for the analysis of the shells (methods run: r²SCAN) used 72 vCPU-hours.", "Of these, the runs added for the analysis of the Fermi level (methods run: r²SCAN) used 67 vCPU-hours.", "A calculation may also rest on runs that weren't added for it."]}}